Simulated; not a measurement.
{"case": "S in place of Si at the interface of NiSi(001) on Si(001)", "method": "The results below are calculated by density functional theory, and not measured. Each follows the name of its functional. The learned potential PET-MAD relaxed 306 starting structures. From its lowest, undistorted sites, forms found in other regions and displacements of the best, r²SCAN in our DFT code (PAW, 500 eV, Gaussian smearing of 0.1 eV) relaxed 40 to 0.02 eV/Å on a shifted 3×2 k-mesh, and gave the listed sites' values on 5×4. The slab has a dipole correction. Its two ends are held, at the distance that PET-MAD's relaxation or else the clean cell gave, unless r²SCAN's stress across it was over 0.3 GPa and so reset that. HSE06, also in our DFT code, ran on the whole cell at r²SCAN's structures. Its value is its difference from r²SCAN on 3×2, added to r²SCAN's. Taking that on 2×2 instead moves the energies and shifts that are given by up to 0.02 eV. For 5 of HSE06's sites our DFT code warned that a state with a gap or unpaired electrons might lie lower, which wasn't pursued. Band edges are the bulk crystal's in the same functional, placed in the cell by the potential at its atoms. For the lower density, only each region's lowest site, and any undistorted rival of a distorted one, were relaxed again by r²SCAN in a wider cell, with spin where they had it and values on 2×3. The meshes leave a change of under about 0.03 eV between the densities unresolved. A site has spin only where a moment is given. Nothing has spin–orbit coupling.", "check_against_measurements": "This method failed its check against measurements: r²SCAN missed 14 segregation and partition energies at silicides and germanides by 0.46 eV (root mean square), against 0.28 eV for guessing zero, though nearly all of those rest on one study each and about half weren't at equilibrium. Its shifts at the lowest site missed 22 measured changes in the effective barrier, mostly at unknown densities of dopant, by 0.26 eV, against 0.29 eV for guessing no change, and had the right sign for only 11 of the 15 that were 0.1 eV or more. No measurement tested the segregation energy from the semiconductor's interior, which site is lowest, the barriers themselves, or any value in HSE06 or at the lower density.", "numerical_checks": "In 24 cases at contacts, r²SCAN single points in VASP came within 0.08 eV of our DFT code's for one segregation energy each and any shift, and a finer k-mesh moved those by up to 0.04 eV. A longer search found no lower site for that energy but for a form of Se in Si that only a dense sheet can take. A slab thinner by a fifth moved four dopants' energies at one contact by up to 0.07 eV from the semiconductor's interior and 0.13 eV from the metal's.", "limits": "This is one ordered interface at 0 K, with one dopant atom in each cell. It has no steps, dislocations, vacancies, clusters or second phases, which can dominate a real sample, and nothing tests whether so much of the dopant would dissolve.", "interface": "Calculated figures here are r²SCAN's, unless another method is named. NiSi (MnP type, space group Pnma, with a = 5.11, b = 3.35 and c = 5.57 Å before straining) is laid with its (001) face on Si(001), and its [2 1 0] direction along the semiconductor's [0 1 0]. The semiconductor has r²SCAN's own lattice, and the contact is strained to fit it, by +1.3% along that direction and +2.7% across it, with a shear strain of 0.5%. That leaves it under a mean tension of 3.5 GPa, which a relaxed film lacks. That stress lowers a dopant's energy inside the contact by about 0.11 eV for each 5 Å³ that it adds, and does the opposite for one that shrinks the crystal. This orientation was picked because it fits a small cell, and needn't be the one in which a real film grows. The Si ends in a plane of 5 Si (a whole one has 6), with 1 bond between those atoms. The next plane has 1 Ni, and the one over it 6 Si. At the interface, 1 Si and 1 Ni lie off the contact's own sites, and are counted with it. The bonds from the semiconductor to the contact, up to 1.2 times the sum of the covalent radii, are 8 Si–Ni of 2.30 to 2.79 Å and 7 Si–Si of 2.32 to 2.61 Å. The slab has 30 Å of the semiconductor under 17 Å of the contact. The contact's far face is held on the strained crystal's sites, and is bare. Hydrogen closes every bond of the semiconductor's far face. The learned potential PET-MAD searched over where each crystal ends and how the two lie, with single atoms of Ni and Si added or removed, and r²SCAN relaxed 10 of its lowest structures. The lowest of those was taken. Short anneals with that potential then found no lower arrangement of the same atoms, and in r²SCAN another is only 0.07 eV higher. The search may have missed a lower structure, and kept only abrupt ones, so any mixing or further reaction of the two crystals is left out. The structure wasn't compared with a measured one.", "definitions": "The segregation energy is that of the cell with S on the lowest site found at the interface, less that with it on the lowest found in one side's interior, both in place of Si. It is negative where the dopant prefers the interface, which reaches from about 3.4 Å under the boundary to 3.7 Å over it. The boundary is the height at which Si, below, meets NiSi. The energies in sites count from that lowest site at the interface. Every cell is neutral and has one dopant, so in an interior too the dopants form a sheet. Its carriers can pass to the other side, 1 to 2 nm away, so that reference isn't a bulk crystal's at a set Fermi level. The shift is the doped cell's barrier for electrons less the clean cell's, from the electrostatic potential at the deep atoms of each side, so that it includes any band bending in the first 1 to 2 nm. The barrier for holes changes by as much the other way. A barrier lies between the Fermi level and a band edge of bulk Si, and is negative where the Fermi level is in that band. S was also tried in place of Ni or as an interstitial, with DFT only where the potential put that near the lowest. Sites that replace different atoms are compared at the chemical potentials that the crystals Si and NiSi set.", "warnings": ["In r²SCAN the fit leaves NiSi under a mean tension of 3.5 GPa, which can move a misfitting dopant's energy there by tenths of an eV from a relaxed film's.", "Some of these results are doubtful; see the notes after them."], "dopant_density_in_1e14_per_cm2": 1.12, "segregation_energy_eV": {"from the interior of Si": {"r2SCAN": -2.12, "HSE06": -2.32}, "from the interior of NiSi": {"r2SCAN": -1.69, "HSE06": -1.82}}, "electron_barrier_shift_eV": {"r2SCAN": -0.27, "HSE06": -0.32}, "lowest_site_at_the_interface": {"relaxed_in": "r2SCAN", "place": "the second atomic layer of Si", "sort": "in place of Si", "height_over_the_boundary_A": -1.7, "neighbours": "3 Si at 2.28 to 2.33 Å", "replaces_atom": 119, "largest_move_of_another_atom_A": 0.8}, "partition_energy_eV": {"inside NiSi less inside Si": {"r2SCAN": -0.43, "HSE06": -0.5}}, "barriers_eV": {"r2SCAN": {"clean": {"for electrons": 0.67, "for holes": 0.11}, "doped": {"for electrons": 0.4, "for holes": 0.38}}, "HSE06": {"clean": {"for electrons": 0.9, "for holes": 0.25}, "doped": {"for electrons": 0.58, "for holes": 0.57}}}, "at_a_lower_density_in_r2SCAN": {"dopant_density_in_1e14_per_cm2": 0.56, "segregation_energy_eV": {"from the interior of Si": -2.05, "from the interior of NiSi": -1.76}, "electron_barrier_shift_eV": -0.12, "neighbours_at_the_interface": "3 Si at 2.28 to 2.31 Å"}, "sites": [{"relaxed_in": "r2SCAN", "place": "the interior of Si", "sort": "in place of Si", "height_over_the_boundary_A": -15.0, "neighbours": "4 Si at 2.45 to 2.46 Å", "replaces_atom": 64, "counts_as_the_interface": false, "energy_eV": {"r2SCAN": 2.14}, "raises_the_upper_ends_levels_against_the_lowers_by_eV": {"r2SCAN": 0.68}}, {"relaxed_in": "r2SCAN", "place": "the interior of Si", "sort": "in place of Si", "height_over_the_boundary_A": -13.6, "neighbours": "4 Si at 2.43 to 2.47 Å", "replaces_atom": 65, "counts_as_the_interface": false, "energy_eV": {"r2SCAN": 2.12, "HSE06": 2.32}, "raises_the_upper_ends_levels_against_the_lowers_by_eV": {"r2SCAN": 0.66}}, {"relaxed_in": "r2SCAN", "place": "the seventh atomic layer of Si", "sort": "in place of Si", "height_over_the_boundary_A": -8.2, "neighbours": "4 Si at 2.39 to 2.47 Å", "replaces_atom": 87, "counts_as_the_interface": false, "energy_eV": {"r2SCAN": 1.95}, "raises_the_upper_ends_levels_against_the_lowers_by_eV": {"r2SCAN": 0.65}}, {"relaxed_in": "r2SCAN", "place": "the third atomic layer of Si", "sort": "in place of Si", "height_over_the_boundary_A": -3.0, "neighbours": "3 Si at 2.27 to 2.33 Å", "replaces_atom": 142, "largest_move_of_another_atom_A": 1.2, "counts_as_the_interface": true, "energy_eV": {"r2SCAN": 0.37, "HSE06": 0.37}, "electron_barrier_shift_eV": {"r2SCAN": -0.55, "HSE06": -0.65}}, {"relaxed_in": "r2SCAN", "place": "the second atomic layer of Si", "sort": "in place of Si", "height_over_the_boundary_A": -1.7, "neighbours": "3 Si at 2.28 to 2.33 Å", "replaces_atom": 119, "largest_move_of_another_atom_A": 0.8, "counts_as_the_interface": true, "energy_eV": {"r2SCAN": 0.0, "HSE06": 0.0}, "electron_barrier_shift_eV": {"r2SCAN": -0.27, "HSE06": -0.32}}, {"relaxed_in": "r2SCAN", "place": "the second atomic layer of Si", "sort": "in place of Si", "height_over_the_boundary_A": -1.5, "neighbours": "2 Si at 2.26 Å and 1 Ni at 2.34 Å", "replaces_atom": 149, "moved_off_that_site_A": 0.4, "largest_move_of_another_atom_A": 1.2, "counts_as_the_interface": true, "energy_eV": {"r2SCAN": 0.19}, "electron_barrier_shift_eV": {"r2SCAN": -0.39}}, {"relaxed_in": "r2SCAN", "place": "the first atomic layer of Si", "sort": "in place of Si", "height_over_the_boundary_A": -0.4, "neighbours": "3 Si at 2.22 to 2.41 Å", "replaces_atom": 138, "moved_off_that_site_A": 0.7, "counts_as_the_interface": true, "energy_eV": {"r2SCAN": 0.01, "HSE06": 0.1}, "electron_barrier_shift_eV": {"r2SCAN": -0.17, "HSE06": -0.19}}, {"relaxed_in": "r2SCAN", "place": "the first atomic layer of Si", "sort": "in place of Si", "height_over_the_boundary_A": -0.3, "neighbours": "1 Ni at 2.29 Å and 3 Si at 2.31 to 2.46 Å", "replaces_atom": 144, "counts_as_the_interface": true, "energy_eV": {"r2SCAN": 0.29}, "electron_barrier_shift_eV": {"r2SCAN": -0.22}}, {"relaxed_in": "r2SCAN", "place": "the first atomic layer of Si", "sort": "in place of Si", "height_over_the_boundary_A": -0.2, "neighbours": "2 Si at 2.19 to 2.34 Å and 1 Ni at 2.50 Å", "replaces_atom": 120, "moved_off_that_site_A": 0.5, "counts_as_the_interface": true, "energy_eV": {"r2SCAN": 0.07}, "electron_barrier_shift_eV": {"r2SCAN": -0.1}}, {"relaxed_in": "r2SCAN", "place": "the interior of NiSi", "sort": "in place of Si", "height_over_the_boundary_A": 8.6, "neighbours": "6 Ni at 2.19 to 2.45 Å", "replaces_atom": 227, "counts_as_the_interface": false, "energy_eV": {"r2SCAN": 1.69, "HSE06": 1.82}}, {"relaxed_in": "r2SCAN", "place": "the interior of NiSi", "sort": "in place of Si", "height_over_the_boundary_A": 8.7, "neighbours": "6 Ni at 2.19 to 2.42 Å", "replaces_atom": 243, "counts_as_the_interface": false, "energy_eV": {"r2SCAN": 1.75}}], "change_in_an_electrons_potential_energy": {"about": "In r²SCAN, with the dopant on that lowest site: the median over the other atoms in slices of 4 Å, against the deep atoms of Si.", "height_over_the_boundary_A": [-29, -26, -22, -18, -14, -10, -5, -2, 2, 6, 10, 14, 16], "eV": [0.0, 0.0, 0.0, 0.0, 0.0, -0.01, -0.02, 0.0, 0.24, 0.26, 0.27, 0.27, 0.27]}, "structures": {"about": "Cartesian positions in Å, both relaxed in r²SCAN. The doped one has the lowest site at the interface, and began from PET-MAD's relaxed structure. Atoms count from 1.", "cell": [[3.8496, 7.6993, 0.0], [-7.6993, 7.6993, 0.0], [0.0, 0.0, 60.9708]], "boundary_z": 37.75, "held_atoms": [1, 2, 9, 10, 17, 18, 25, 26, 33, 34, 41, 42, 49, 50, 51, 52, 53, 54, 55, 56, 57, 58, 59, 60, 204, 205, 206, 207, 220, 221, 222, 223, 236, 237, 238, 239, 252, 253, 254, 255, 268, 269, 270, 271], "clean": ["Si 3.535 7.681 7.873", "Si 0.033 1.907 9.158", "Si -5.745 5.756 10.518", "Si -5.783 7.681 11.877", "Si -0.008 11.530 13.237", "Si -3.854 5.755 14.597", "Si 1.920 9.605 15.958", "Si -1.929 3.830 17.319", "Si -0.315 3.832 7.873", "Si 0.033 5.756 9.159", "Si -5.746 9.605 10.518", "Si 1.917 3.831 11.877", "Si -3.858 7.680 13.237", "Si -3.854 9.605 14.598", "Si -1.929 5.755 15.958", "Si -1.929 7.679 17.318", "Si -0.315 7.681 7.873", "Si 0.033 9.606 9.159", "Si 1.954 5.756 10.518", "Si 1.917 7.681 11.877", "Si -3.858 11.530 13.237", "Si -3.854 13.454 14.597", "Si -1.929 9.605 15.958", "Si -1.929 11.529 17.319", "Si -0.315 11.531 7.873", "Si -3.817 5.756 9.159", "Si -1.896 1.906 10.518", "Si -1.933 3.831 11.877", "Si 3.842 7.680 13.237", "Si -0.005 1.906 14.597", "Si -1.930 13.454 15.958", "Si -5.779 7.679 17.318", "Si -4.165 7.681 7.873", "Si -3.817 9.606 9.159", "Si -1.896 5.756 10.518", "Si -1.933 7.681 11.877", "Si -0.008 3.831 13.237", "Si -0.005 5.755 14.597", "Si -5.779 9.605 15.958", "Si -5.779 11.529 17.319", "Si -4.164 11.531 7.873", "Si -3.816 13.456 9.159", "Si -1.896 9.605 10.518", "Si -1.933 11.530 11.877", "Si -0.008 7.680 13.237", "Si -0.005 9.605 14.598", "Si 1.920 5.755 15.958", "Si 1.920 7.679 17.318", "H 2.062 7.680 7.670", "H -7.448 7.681 6.500", "H 0.252 3.832 6.500", "H -1.788 3.831 7.670", "H -1.788 7.683 7.670", "H 0.252 7.680 6.501", "H -1.788 11.531 7.670", "H -3.599 3.832 6.500", "H -5.638 7.681 7.670", "H -3.597 7.682 6.500", "H -5.637 11.531 7.671", "H -3.597 11.531 6.501", "Si -3.854 15.378 18.679", "Si -0.004 1.904 20.039", "Si -1.928 13.454 21.402", "Si -5.778 7.680 22.763", "Si -0.003 11.527 24.118", "Si -3.856 5.751 25.477", "Si 1.924 9.603 26.849", "Si -1.931 3.830 28.212", "Si -3.853 15.369 29.562", "Si -0.005 3.830 18.680", "Si -0.004 5.755 20.040", "Si -5.779 9.603 21.399", "Si -5.778 11.527 22.759", "Si -3.853 7.681 24.125", "Si -3.852 9.607 25.487", "Si -1.932 5.746 26.836", "Si -1.925 7.673 28.185", "Si -0.009 3.836 29.577", "Si -0.004 7.679 18.678", "Si -0.004 9.603 20.039", "Si 1.921 5.755 21.402", "Si 1.921 7.679 22.764", "Si -3.852 11.526 24.119", "Si -3.852 13.449 25.479", "Si -1.923 9.611 26.846", "Si -1.925 11.536 28.213", "Si -0.003 7.657 29.543", "Si -0.004 11.529 18.680", "Si -3.854 5.755 20.040", "Si 1.921 9.602 21.400", "Si -1.928 3.829 22.758", "Si -3.853 15.379 24.125", "Si -0.003 1.907 25.485", "Si -1.929 13.452 26.841", "Si -5.780 7.679 28.197", "Si -0.003 11.531 29.582", "Si -3.854 7.679 18.678", "Si -3.854 9.603 20.039", "Si -1.929 5.756 21.401", "Si -1.928 7.680 22.763", "Si -0.004 3.827 24.118", "Si -0.004 5.748 25.481", "Si -5.779 9.610 26.848", "Si -5.777 11.531 28.218", "Si -3.848 7.685 29.541", "Si -3.854 11.529 18.680", "Si -3.853 13.454 20.041", "Si -1.929 9.602 21.399", "Si -1.928 11.526 22.758", "Si -0.003 7.679 24.126", "Si 0.000 9.606 25.484", "Si 1.923 5.744 26.839", "Si 1.926 7.666 28.195", "Si -3.847 11.535 29.580", "Si -0.022 1.896 30.914", "Si -5.741 5.768 32.292", "Si -5.772 7.706 33.649", "Si 0.009 11.466 35.071", "Si -4.063 5.712 36.398", "Si -1.727 1.905 37.974", "Si -0.002 5.762 30.946", "Si -5.784 9.593 32.247", "Si -5.773 11.502 33.606", "Si -3.907 7.696 35.088", "Si -3.691 9.689 36.354", "Si -2.002 5.783 37.556", "Si -0.018 9.568 30.900", "Si 1.926 5.772 32.310", "Si 1.911 7.706 33.685", "Si -3.771 11.503 34.866", "Si -3.848 13.397 36.214", "Si -2.267 7.785 38.707", "Si -3.834 5.784 30.920", "Si 1.890 9.587 32.263", "Si -1.997 3.822 33.589", "Si 0.010 0.012 35.015", "Si 0.012 1.956 36.363", "Si -2.168 13.195 37.837", "Si -3.844 9.594 30.916", "Si -1.930 5.791 32.313", "Si -1.928 7.685 33.750", "Si -0.072 3.782 34.877", "Si -0.032 5.691 36.228", "Si -5.747 10.341 37.471", "Si -3.840 13.460 30.950", "Si -1.921 9.555 32.285", "Si -1.840 11.497 33.589", "Si 0.027 7.764 35.120", "Si 0.037 9.645 36.636", "Si 1.928 5.040 37.331", "Ni -5.861 9.662 39.691", "Ni 0.779 4.334 40.373", "Si -3.802 9.717 38.960", "Si -4.628 11.447 40.749", "Ni -2.969 8.458 42.410", "Ni -4.143 10.689 43.003", "Si -5.232 9.022 41.822", "Si 1.263 3.597 43.589", "Ni -0.466 6.515 39.768", "Ni -1.244 9.086 40.318", "Si 1.891 6.129 39.381", "Si 0.825 8.195 40.809", "Ni 2.346 5.218 42.394", "Ni 1.210 7.523 43.044", "Si 0.089 5.824 41.917", "Si -1.030 8.241 43.635", "Ni -2.566 11.567 39.612", "Ni -3.786 13.638 40.447", "Si -0.415 10.983 39.132", "Si -5.179 5.426 40.746", "Ni 0.052 9.830 42.382", "Ni -1.050 12.223 43.012", "Si -2.165 10.650 41.739", "Si -3.324 12.884 43.521", "Ni 2.879 8.185 39.696", "Ni -2.376 2.676 40.278", "Si -6.408 7.429 39.241", "Si -0.033 2.162 40.918", "Ni -6.016 6.835 42.350", "Ni 0.485 1.402 43.096", "Si 3.219 7.462 41.904", "Si -1.842 2.031 43.618", "Ni -3.042 5.229 39.689", "Ni -4.279 7.652 40.189", "Si -1.078 4.114 39.054", "Si -2.252 6.872 41.066", "Ni -0.762 3.649 42.432", "Ni -1.870 5.993 43.142", "Si -2.930 4.332 41.829", "Si -4.090 6.748 43.606", "Ni -1.899 9.864 37.856", "Ni -5.660 9.812 45.120", "Ni 0.883 4.401 45.786", "Si -3.396 9.184 44.576", "Si -4.540 11.441 46.317", "Ni -2.997 8.345 47.832", "Ni -5.662 9.812 50.557", "Ni 0.883 4.413 51.214", "Ni -4.153 10.652 48.504", "Si -3.394 9.131 50.017", "Si -5.266 9.025 47.302", "Si 1.271 3.621 49.037", "Si -4.553 11.446 51.802", "Ni -3.007 8.348 53.259", "Ni -4.162 10.658 53.937", "Si -5.272 9.029 52.725", "Si 1.272 3.640 54.471", "Ni -0.269 6.713 45.117", "Ni -1.424 9.052 45.796", "Si 1.985 6.023 44.569", "Si 0.834 8.346 46.332", "Ni 2.389 5.254 47.828", "Ni -0.272 6.728 50.559", "Ni -1.425 9.032 51.223", "Ni 1.233 7.555 48.509", "Si 1.997 6.041 50.020", "Si 0.123 5.926 47.297", "Si -1.034 8.247 49.049", "Si 0.834 8.366 51.802", "Ni 2.382 5.269 53.259", "Ni 1.227 7.579 53.937", "Si 0.117 5.949 52.725", "Si -1.038 8.259 54.471", "Ni -2.580 11.380 45.085", "Ni -3.731 13.657 45.746", "Si -0.329 10.685 44.543", "Si -1.472 12.988 46.323", "Ni 0.073 9.875 47.836", "Ni -2.580 11.353 50.559", "Ni -3.732 13.654 51.218", "Ni -1.078 12.191 48.509", "Si -0.315 10.665 50.019", "Si -2.190 10.575 47.287", "Si -3.342 12.871 49.044", "Si -1.473 12.986 51.803", "Ni 0.073 9.888 53.259", "Ni -1.082 12.198 53.937", "Si -2.192 10.569 52.725", "Si -3.347 12.879 54.471", "Ni 2.803 8.238 45.111", "Ni -2.222 2.855 45.793", "Si -6.454 7.588 44.573", "Si 0.059 2.181 46.320", "Ni -6.080 6.805 47.826", "Ni 2.806 8.269 50.560", "Ni -2.194 2.874 51.222", "Ni 0.459 1.401 48.505", "Si -6.474 7.587 50.016", "Si 3.204 7.461 47.295", "Si -1.810 2.081 49.048", "Si 0.065 2.207 51.802", "Ni -6.087 6.809 53.259", "Ni 0.458 1.419 53.937", "Si 3.197 7.489 52.725", "Si -1.807 2.100 54.471", "Ni -3.364 5.193 45.120", "Ni -4.494 7.520 45.782", "Si -1.099 4.472 44.618", "Si -2.240 6.822 46.326", "Ni -0.705 3.707 47.825", "Ni -3.352 5.193 50.558", "Ni -4.503 7.495 51.216", "Ni -1.845 6.022 48.505", "Si -1.086 4.501 50.016", "Si -2.967 4.398 47.293", "Si -4.109 6.712 49.042", "Si -2.245 6.828 51.801", "Ni -0.697 3.729 53.259", "Ni -1.852 6.039 53.937", "Si -2.962 4.410 52.725", "Si -4.117 6.719 54.471"], "doped": ["Si 3.535 7.681 7.815", "Si 0.033 1.907 9.100", "Si -5.744 5.757 10.460", "Si -5.774 7.682 11.819", "Si 0.002 11.532 13.178", "Si -3.840 5.757 14.539", "Si 1.937 9.608 15.899", "Si -1.908 3.833 17.260", "Si -0.315 3.832 7.814", "Si 0.033 5.756 9.101", "Si -5.744 9.607 10.459", "Si 1.925 3.832 11.818", "Si -3.848 7.682 13.179", "Si -3.839 9.607 14.539", "Si -1.913 5.758 15.899", "Si -1.908 7.683 17.259", "Si -0.315 7.681 7.815", "Si 0.033 9.606 9.100", "Si 1.956 5.757 10.459", "Si 1.925 7.682 11.818", "Si -3.848 11.532 13.178", "Si -3.840 13.456 14.538", "Si -1.913 9.608 15.899", "Si -1.908 11.533 17.260", "Si -0.315 11.531 7.815", "Si -3.817 5.756 9.100", "Si -1.894 1.907 10.459", "Si -1.925 3.832 11.818", "Si 3.851 7.682 13.179", "Si 0.010 1.908 14.539", "Si -1.913 13.457 15.899", "Si -5.757 7.683 17.259", "Si -4.165 7.681 7.815", "Si -3.817 9.606 9.101", "Si -1.895 5.757 10.459", "Si -1.925 7.682 11.818", "Si 0.002 3.832 13.178", "Si 0.010 5.757 14.539", "Si -5.762 9.608 15.899", "Si -5.757 11.533 17.260", "Si -4.164 11.531 7.815", "Si -3.816 13.456 9.101", "Si -1.894 9.606 10.459", "Si -1.925 11.531 11.818", "Si 0.002 7.682 13.179", "Si 0.010 9.607 14.539", "Si 1.937 5.758 15.899", "Si 1.942 7.683 17.259", "H 2.062 7.680 7.611", "H -7.448 7.681 6.442", "H 0.252 3.832 6.442", "H -1.788 3.831 7.611", "H -1.788 7.683 7.612", "H 0.252 7.680 6.442", "H -1.788 11.531 7.612", "H -3.599 3.832 6.442", "H -5.638 7.681 7.612", "H -3.597 7.682 6.442", "H -5.637 11.531 7.613", "H -3.597 11.531 6.442", "Si -3.831 15.382 18.620", "Si 0.024 1.908 19.980", "Si -1.898 13.459 21.342", "Si -5.743 7.685 22.704", "Si 0.033 11.532 24.058", "Si -3.814 5.756 25.419", "Si 1.968 9.611 26.787", "Si -1.877 3.838 28.149", "Si -3.803 15.376 29.502", "Si 0.019 3.834 18.621", "Si 0.025 5.759 19.981", "Si -5.748 9.607 21.340", "Si -5.742 11.533 22.700", "Si -3.816 7.686 24.066", "Si -3.810 9.612 25.427", "Si -1.887 5.754 26.775", "Si -1.879 7.679 28.127", "Si 0.046 3.838 29.519", "Si 0.019 7.683 18.619", "Si 0.024 9.607 19.980", "Si 1.951 5.760 21.342", "Si 1.956 7.685 22.704", "Si -3.816 11.531 24.060", "Si -3.810 13.454 25.420", "Si -1.881 9.617 26.787", "Si -1.879 11.542 28.157", "Si 0.048 7.664 29.480", "Si 0.019 11.533 18.621", "Si -3.825 5.759 19.981", "Si 1.951 9.608 21.340", "Si -1.893 3.834 22.699", "Si -3.816 15.384 24.065", "Si 0.039 1.913 25.423", "Si -1.885 13.457 26.782", "Si -5.733 7.685 28.137", "Si 0.053 11.542 29.515", "Si -3.831 7.683 18.619", "Si -3.825 9.607 19.980", "Si -1.899 5.760 21.341", "Si -1.893 7.685 22.704", "Si 0.033 3.834 24.058", "Si 0.039 5.757 25.420", "Si -5.736 9.614 26.786", "Si -5.730 11.536 28.154", "Si -3.801 7.695 29.483", "Si -3.831 11.533 18.621", "Si -3.825 13.458 19.981", "Si -1.899 9.607 21.340", "Si -1.893 11.531 22.699", "Si 0.033 7.686 24.065", "Si 0.040 9.613 25.425", "Si 1.966 5.752 26.779", "Si 1.975 7.676 28.134", "Si -3.805 11.543 29.520", "Si 0.040 1.898 30.860", "Si -5.700 5.777 32.223", "Si -5.733 7.695 33.599", "Si 0.092 11.470 34.936", "S -3.905 5.760 36.043", "Si -1.709 1.942 37.949", "Si 0.064 5.766 30.881", "Si -5.728 9.604 32.212", "Si -5.712 11.511 33.581", "Si -3.786 7.744 34.921", "Si -3.652 9.645 36.379", "Si -2.090 5.757 37.503", "Si 0.047 9.581 30.829", "Si 1.979 5.776 32.271", "Si 1.972 7.706 33.655", "Si -3.715 11.457 34.866", "Si -3.907 13.378 36.178", "Si -2.254 7.715 38.679", "Si -3.785 5.792 30.858", "Si 1.949 9.571 32.202", "Si -1.903 3.824 33.494", "Si 0.067 0.014 35.003", "Si 0.031 1.964 36.343", "Si -2.869 13.194 38.276", "Si -3.799 9.605 30.861", "Si -1.867 5.801 32.230", "Si -1.812 7.718 33.635", "Si -0.020 3.789 34.837", "Si -0.120 5.717 36.177", "Si -5.723 10.315 37.465", "Si -3.801 13.469 30.890", "Si -1.857 9.593 32.203", "Si -1.813 11.523 33.536", "Si 0.078 7.815 35.084", "Si 0.052 9.730 36.624", "Si 1.841 5.024 37.264", "Ni -5.832 9.703 39.694", "Ni 0.803 4.344 40.378", "Si -3.742 9.642 39.039", "Si -4.651 11.406 40.824", "Ni -2.992 8.435 42.427", "Ni -4.169 10.670 43.046", "Si -5.248 9.010 41.838", "Si 1.241 3.601 43.586", "Ni -0.488 6.493 39.784", "Ni -1.285 9.123 40.289", "Si 1.786 6.164 39.284", "Si 0.767 8.203 40.823", "Ni 2.350 5.228 42.413", "Ni 1.201 7.533 43.064", "Si 0.082 5.835 41.931", "Si -1.041 8.240 43.638", "Ni -2.596 11.499 39.701", "Ni -3.904 13.596 40.374", "Si -0.439 11.062 39.102", "Si -5.154 5.398 40.741", "Ni 0.038 9.839 42.378", "Ni -1.056 12.220 43.016", "Si -2.184 10.613 41.806", "Si -3.329 12.873 43.540", "Ni 2.793 8.196 39.686", "Ni -2.397 2.697 40.252", "Si -6.451 7.536 39.374", "Si -0.057 2.169 40.884", "Ni -6.060 6.813 42.301", "Ni 0.459 1.395 43.073", "Si 3.178 7.463 41.873", "Si -1.851 2.036 43.614", "Ni -3.025 5.263 39.612", "Ni -4.304 7.637 40.214", "Si -1.051 4.136 39.042", "Si -2.259 6.866 41.067", "Ni -0.775 3.653 42.418", "Ni -1.901 5.987 43.139", "Si -2.943 4.338 41.797", "Si -4.128 6.731 43.602", "Ni -1.884 9.846 37.854", "Ni -5.681 9.808 45.117", "Ni 0.867 4.402 45.785", "Si -3.408 9.166 44.596", "Si -4.556 11.436 46.315", "Ni -3.011 8.341 47.827", "Ni -5.667 9.811 50.559", "Ni 0.881 4.412 51.214", "Ni -4.164 10.647 48.503", "Si -3.400 9.128 50.016", "Si -5.282 9.020 47.298", "Si 1.264 3.618 49.039", "Si -4.556 11.444 51.803", "Ni -3.007 8.349 53.259", "Ni -4.162 10.658 53.937", "Si -5.272 9.029 52.725", "Si 1.272 3.640 54.471", "Ni -0.287 6.709 45.114", "Ni -1.432 9.047 45.799", "Si 1.977 6.025 44.578", "Si 0.823 8.343 46.328", "Ni 2.378 5.251 47.825", "Ni -0.278 6.727 50.556", "Ni -1.429 9.031 51.221", "Ni 1.225 7.553 48.507", "Si 1.991 6.041 50.018", "Si 0.112 5.924 47.299", "Si -1.044 8.244 49.048", "Si 0.830 8.364 51.802", "Ni 2.382 5.269 53.259", "Ni 1.227 7.579 53.937", "Si 0.117 5.949 52.725", "Si -1.038 8.259 54.471", "Ni -2.589 11.370 45.095", "Ni -3.737 13.656 45.754", "Si -0.339 10.680 44.547", "Si -1.485 12.981 46.330", "Ni 0.065 9.872 47.836", "Ni -2.585 11.351 50.557", "Ni -3.738 13.651 51.217", "Ni -1.085 12.188 48.513", "Si -0.318 10.663 50.020", "Si -2.198 10.571 47.295", "Si -3.351 12.867 49.045", "Si -1.478 12.985 51.803", "Ni 0.073 9.888 53.259", "Ni -1.082 12.198 53.937", "Si -2.192 10.569 52.725", "Si -3.347 12.879 54.471", "Ni 2.794 8.243 45.111", "Ni -2.231 2.854 45.791", "Si -6.479 7.586 44.556", "Si 0.048 2.181 46.327", "Ni -6.090 6.801 47.831", "Ni 2.802 8.267 50.562", "Ni -2.198 2.872 51.222", "Ni 0.451 1.400 48.510", "Si -6.479 7.585 50.019", "Si 3.196 7.461 47.295", "Si -1.818 2.078 49.049", "Si 0.062 2.205 51.804", "Ni -6.087 6.809 53.259", "Ni 0.458 1.419 53.937", "Si 3.197 7.489 52.725", "Si -1.807 2.100 54.471", "Ni -3.380 5.186 45.122", "Ni -4.520 7.508 45.776", "Si -1.114 4.472 44.610", "Si -2.256 6.815 46.325", "Ni -0.714 3.706 47.828", "Ni -3.356 5.192 50.561", "Ni -4.506 7.494 51.216", "Ni -1.854 6.021 48.506", "Si -1.092 4.500 50.018", "Si -2.976 4.395 47.295", "Si -4.117 6.707 49.043", "Si -2.247 6.826 51.803", "Ni -0.697 3.729 53.259", "Ni -1.852 6.039 53.937", "Si -2.962 4.410 52.725", "Si -4.117 6.719 54.471"]}, "notes_on_the_results": {"warnings": ["In r²SCAN a site in the first atomic layer of Si is only 0.07 eV over the interface's lowest and gives a shift of −0.10 eV, so the shift hangs on which is taken.", "In r²SCAN a site about halfway to the interior of Si differs from the like site there by −0.17 eV, so that reference depends on its depth or its neighbours."]}, "run_times": ["r²SCAN relaxation in our DFT code, 48 runs (271 to 272 atoms): 358 to 1,200 s each on 16 vCPUs (AMD EPYC, Intel Xeon).", "search of the dopant's sites with the learned potential PET-MAD (271 atoms): 1,678 s on 16 vCPUs (AMD EPYC).", "r²SCAN single point in our DFT code, 14 runs (2 to 271 atoms): 3 to 376 s each on 16 vCPUs (AMD EPYC, Intel Xeon).", "r²SCAN single point in our DFT code, 21 runs (271 to 542 atoms): 346 to 880 s each on 32 vCPUs (AMD EPYC).", "HSE06 single point in our DFT code, 6 runs (271 atoms): 401 to 1,128 s each on 60 vCPUs (AMD EPYC, Intel Xeon).", "HSE06 single point in our DFT code, 6 runs (271 atoms): 374 to 474 s each on 32 vCPUs (AMD EPYC).", "r²SCAN relaxation in our DFT code, 5 runs (542 atoms): 599 to 1,095 s each on 60 vCPUs (AMD EPYC, Intel Xeon).", "r²SCAN band edges of a bulk crystal in our DFT code, 2 runs (2 atoms): 5 s each on 16 vCPUs (AMD EPYC).", "HSE06 band edges of a bulk crystal in our DFT code (2 atoms): 7 s on 16 vCPUs (AMD EPYC)."]}